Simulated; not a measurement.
{"fragment": "CO", "formula": "CO", "covered_by": "CO*, 4 in the cell, or 3.0 a nm²", "face": "Mo₃Si(110)", "about": "Part of a network of reactions for the thermal atomic layer deposition of Mo3Si on itself. The slab was cut from the crystal at rev-vdW-DF2's lattice (a = 4.891 Å), and is 6.7 Å thick, with its lowest 44% of atoms held and Si outermost. In rev-vdW-DF2 it had the lowest surface energy of 15 endings of 5 low-index faces that aren't polar, each in its smallest cell, at chemical potentials midway between those of the film's equilibria with its two neighbouring solids. In rev-vdW-DF2's tests of this slab with Cl, CO and an adatom, a finer k-mesh than the energies' moved an energy of adsorption by up to 0.008 eV (0.5%), a wider cell (where the site was the same) by 0.005 eV (0.3%), and more held layers by 0.05 eV (3.1%), where the percentages are of those energies' mean size.", "method": "Plane-wave PAW DFT in our DFT code. rev-vdW-DF2 made the structures and vibrations, from starts that learned potentials proposed, and r²SCAN+rVV10, optB88-vdW and RPBE are single points on those structures. optB88-vdW is close kin to rev-vdW-DF2, so their agreement shows little. RPBE has no dispersion, so it binds large fragments too weakly, to the slab and to each other. A star marks what is adsorbed. Energies are electronic, with no zero-point energy unless they say so. PET-MAD ran with D3 dispersion. The slab is Mo48Si24, with its lowest 32 atoms held, in a cell of 1.35 nm² by 22.5 Å, with a dipole correction. Its k-mesh is 2×2 shifted for structures and 3×3 shifted for energies, which are extrapolated from a Gaussian smearing of 0.2 eV. Each energy had a search for lower electronic states. rev-vdW-DF2's also tested for a magnet, and the other methods have spin only where it found one. In a bond or a structure the slab's atoms are marked (s) and the layer's (l), and z is from the slab's highest atom under the layer alone. Atoms count as bonded within 1.22 times the sum of their covalent radii plus 0.1 Å, and hollows of different stacking aren't told apart. Wavenumbers are with the slab held still, so by the reduced mass the stretch of a bond to one of its atoms is too low, by up to about half where that atom is much the lighter. The layer is held still too, so the stretch of a heavy atom's bond to one of its light atoms can be several times too low. The layer's copies are spectators, and whatever the equation names is added to them. Every structure has that same count, which stay whole on the slab but are arranged anew, and its energy is taken against the layer alone, as its own search arranged it, which needn't be the lowest way. What is added can squeeze the spectators into the rest of a small cell, which can cost more than on a wide face at this coverage. Only a metal atom that is added, bare or in a complex, may bond to spectators, and not if one of its ligands is their like. Any other bond to one counts as another species, and so as another step. Whether such a layer would form, or last at a process's temperature, isn't tested here.", "the_layer_alone_in_rev-vdW-DF2": {"copies_by_their_bonds": {"C to 1 Mo": 4}}, "known_errors": ["Against 9 binding energies of H, O and small molecules on Ru, Rh and Ir, derived from measurements, the mean absolute error was 0.33 eV (29% of the mean size) in rev-vdW-DF2, 0.49 (43%) in r²SCAN+rVV10, 0.33 (29%) in optB88-vdW and 0.29 (25%) in RPBE. In rev-vdW-DF2, all of them were too strong. RPBE's error is mostly that of NH₃ and two alkanes, which it binds too weakly or not at all. In rev-vdW-DF2, 7 differences between them of over 0.2 eV (0.61 on average) were 25% off, and 100% had the right sign. So rev-vdW-DF2 missed our pass mark (0.2 eV and 25%, with differences under 50% off and 85% right in sign). Trends between faces are barely tested. No measured case had a halogen, a precursor or a large ligand, or was on Mo or a compound.", "That check is of clean faces. Among spectators only two values were checked, water's binding among O on Ru and CO's barrier to burning among O on Rh (with 0.44 of a layer, against the measured 0.5), and the mean absolute error was 0.18 eV (20% of the mean size) in rev-vdW-DF2, 0.33 (37%) in r²SCAN+rVV10, 0.18 (21%) in optB88-vdW and 0.27 (30%) in RPBE. These are too few for a pass.", "A lower arrangement may exist. A fragment that is no step's reactant has seldom had such a start.", "Of 161 random states and tops on covered faces, a search twice as long from another seed found one lower by over 0.1 eV for 29 (18%), by 1.12 eV at most, and only a higher one for 25. It found one for 1 of the 2 that had none.", "In 14 random cases with no spin in the narrower cells, VASP's r²SCAN+rVV10 gave the saddles' heights over their two ends within 0.008 eV of this program's on average (1.0% of their mean size), and 0.04 eV at worst."], "search": "The learned potential PET-MAD relaxed 60 starts, and then 32 changes to the lowest. Another learned potential relaxed the lowest again. DFT relaxed 4 of the proposed structures.", "reaction": "CO(g) → CO*", "its_energy_eV": {"covered": {"rev-vdW-DF2": -1.65, "r²SCAN+rVV10": -1.7, "optB88-vdW": -1.63, "RPBE": -1.22, "range": "0.48 eV, 31% of their mean size (0.07 eV without RPBE)", "signs": "agree"}, "clean": {"rev-vdW-DF2": -1.69, "r²SCAN+rVV10": -1.72, "optB88-vdW": -1.66, "RPBE": -1.3}}, "rise_from_the_clean_face_eV": {"rev-vdW-DF2": 0.03, "r²SCAN+rVV10": 0.02, "optB88-vdW": 0.03, "RPBE": 0.08, "range": "0.06 eV, of values near zero (0.01 eV without RPBE)", "signs": "too near zero to tell"}, "in_rev-vdW-DF2": {"bonded": "C to 1 Mo", "bonded_on_the_clean_face": "C to 1 Mo", "bonds_to_the_slab_Å": {"C1–Mo(s)": [2.03]}, "own_bonds_Å": {"C1–O2": 1.16}, "bader_charge_e": -0.31, "bader_charges_e": {"C1": 0.79, "O2": -1.09}, "work_function_eV": {"the_layer_alone": 5.27, "with_it": 5.37}, "wavenumbers_cm-1": "62 78 373 414 421 1957", "to_the_nearest_spectators_Å": ["C1–C(l) 3.25", "C1–C(l) 5.00", "C1–C(l) 5.39"], "structure_Å": "C1 0.00 0.00 1.59; O2 0.04 -0.03 2.75; Mo(s) -0.06 0.11 -0.43; C(l) -3.24 -0.21 1.58; C(l) -4.07 2.91 1.59; C(l) 4.69 2.65 1.58"}, "run_times": ["a search for a fragment's layers with the learned potential PET-MAD (112 atoms): 2,717 s on 16 vCPUs (AMD EPYC).", "anneals by molecular dynamics, and relaxations with a learned potential, and not DFT (80 atoms): 145 s on one shared H100.", "relaxations with a learned potential, and not DFT, 2 runs (80 to 82 atoms): 1 to 2 s each on one shared H100.", "rev-vdW-DF2 relaxation of a slab in our DFT code, 9 runs (80 to 82 atoms): 57 to 228 s each on 16 vCPUs (AMD EPYC, Intel Xeon).", "rev-vdW-DF2 single point on a slab in our DFT code, with a search for lower electronic states, 3 runs (80 to 82 atoms): 21 to 348 s each on 16 vCPUs (AMD EPYC).", "a search for a fragment's poses with the learned potential PET-MAD (74 atoms): 172 s on 16 vCPUs (AMD EPYC).", "a search for a fragment's poses among spectators with the learned potential PET-MAD (82 atoms): 364 s on 16 vCPUs (Intel Xeon).", "r²SCAN+rVV10 single point on a slab in our DFT code, with a search for lower electronic states, 2 runs (80 to 82 atoms): 187 to 448 s each on 16 vCPUs (AMD EPYC, Intel Xeon).", "optB88-vdW single point on a slab in our DFT code, with a search for lower electronic states, 2 runs (80 to 82 atoms): 62 to 100 s each on 16 vCPUs (AMD EPYC, Intel Xeon).", "RPBE single point on a slab in our DFT code, with a search for lower electronic states, 2 runs (80 to 82 atoms): 64 to 102 s each on 16 vCPUs (AMD EPYC, Intel Xeon).", "rev-vdW-DF2 force constants of an adsorbate by finite differences in our DFT code (82 atoms): 219 s on 16 vCPUs (Intel Xeon)."]}